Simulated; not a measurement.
{"material": "amorphous SiO₂/largely crystalline HfO₂ with an oxide layer of B, at 10.9×10¹⁴ cations/cm²", "family": "thinner and thicker dipole layers between amorphous silica and largely crystalline hafnia", "design": {"dopant": "B", "codopant": null, "share": 50, "cations": 12}, "added_cations_1e14_per_cm2": {"B": 10.88}, "method": "Learned potentials made this structure. NEP89 quenched the two films, and PET-MAD relaxed them, and then, with every mass set to 25 u, melted the middle of the stack at 5000 K, held it at 3200 K for 4.5 ps, cooled it to 1400 K in 9 ps and then to 100 K, and relaxed it. r²SCAN at 500 eV (PAW, Γ point, dipole correction) then relaxed it for up to 12 steps, towards 0.12 eV/Å. Atoms tagged 0 stayed where the potentials put them, and those tagged 2 moved as one body. The undoped stacks' and crystalline oxides' values were calculated beforehand in the DFT code, with the same PAW files. A threshold shift is the vacuum step of a blank, which is the same stack with a layer of HfO₂, less this stack's. The blank's layer has as many cations as this one. What HSE06 adds to the blank is taken from a blank with eight. No cell was tested for whether bonds still join the silica to the hafnia.", "check_against_measurements": "At this dose the method failed its check. With La, Al and Y, mean shifts from the blank were 0.37 V off, where predicting no shift gives 0.29, though the three came out in the measured order. From the stack with no layer, which wasn't the check's zero, they were 0.20 V off. The measured values were interpolated or scaled from other doses, and the other elements and quantities are unchecked at this one. No measured shift was compared for B.", "limits": "There is no silicon channel, gate metal or fixed charge, and the layer was put at the interface by hand. The potentials have no explicit long-range electrostatics. PET-MAD's energies favour large dipoles more than r²SCAN's do, so it probably exaggerates differences between layers. The slab's free faces can set its gap. The melt's height is fixed by an assumed volume for each oxide, which the added thickness mostly repeats.", "note": "This is one small glass. Its step scatters from glass to glass by 0.6 to 1.2 V, depending on the layer, so only the mean of many is a prediction. A state's shares are as the DFT code divides it among the atoms, and another division would give other shares.", "zero_of_the_shifts": "The blank only adds HfO₂ to HfO₂, which should shift nothing, yet its vacuum step lies 0.41 ± 0.05 V from that of the stack with no layer, for an unknown cause. So the zero of these shifts is unsure by about that much, and those from the blank were mostly more negative than the measured ones. This layer's mean shift is negative from the blank and positive from the stack with no layer, so the calculation doesn't show which way it moves a threshold.", "threshold_shift_of_all_cells_V": {"mean": -0.184, "standard_error": 0.105, "cells": 127, "mean_from_the_stack_with_no_layer": 0.22}, "left_out_of_the_mean_because": "the gap was under 0.2 eV", "r2SCAN": {"vacuum_step_hafnia_less_silica_eV": -4.186, "slab_gap_eV": 0.029, "highest_filled_state_shares": {"Si": 0.04, "O": 0.96, "Hf": 0.0, "B": 0.0}, "lowest_empty_state_shares": {"Si": 0.0, "O": 0.4, "Hf": 0.6, "B": 0.0}, "threshold_shift_V": 2.463, "largest_force_left_eV_per_angstrom": 0.063, "dopants": {"B": {"effective_coordination_number": 3.07, "oxygen_bond_angstrom": 1.382, "share_of_its_oxygens_on_Si": 0.37, "share_of_its_oxygens_on_Hf": 0.47}}, "Si_O_Si_bridges": 42, "oxygens_on_one_Si": 12, "O_O_bonds": 0}, "structure_from_the_learned_potentials": {"cell_angstrom": [10.5, 10.5, 30.0], "elements": "Si Si O O Si O O Si O Si Si Si O O O O Si Si O O O O Si O O O O O Si O Si O O O O O Si O Si O Si O O O O O O O O O Si O Si Si Si Si O Si O O O O O Si Si O O O O O O Si O O O O O O Hf O O O O O Hf O O Hf O Hf O O Hf O O O Hf Hf O Hf Hf O O Hf O O O O Hf Hf O Hf Hf Hf O O O O Hf O O O O O O O Hf O Hf Hf O O Hf O O O O Hf Hf Hf O Hf O O B O O B B O O O O B O O O B O B B B O O O O O O B B O B O B", "tags": "100111101110010111010010101001011010100111000111111010001110000100111010112212212112222221111121121222211212222121211112221111112122212121211122111111111111111111111111111111", "positions_angstrom": [[6.653, 4.49, 13.032], [10.06, 7.42, 6.458], [2.42, 7.739, 7.597], [3.888, 7.981, 9.844], [10.449, 0.986, 13.316], [0.42, 3.656, 9.422], [4.197, 4.094, 10.192], [6.4, 3.985, 7.005], [6.519, 7.173, 10.246], [1.379, 4.869, 15.205], [8.245, 2.348, 11.706], [7.18, 6.887, 6.152], [9.618, 8.591, 7.51], [0.668, 5.426, 16.573], [2.889, 2.609, 8.521], [1.077, 9.276, 10.237], [1.346, 5.522, 12.28], [9.78, 4.444, 10.302], [6.654, 5.325, 6.062], [1.777, 6.776, 11.325], [2.307, 5.9, 5.801], [6.117, 7.909, 5.422], [3.885, 3.745, 11.749], [0.992, 3.598, 6.995], [5.668, 9.759, 10.478], [8.722, 7.001, 5.592], [8.567, 7.954, 11.639], [6.251, 1.048, 8.569], [8.091, 9.01, 7.875], [5.084, 4.331, 12.678], [3.432, 8.661, 8.447], [2.128, 1.112, 10.583], [1.516, 1.036, 12.851], [0.709, 1.144, 8.442], [8.597, 3.38, 10.543], [4.889, 4.062, 7.574], [7.876, 6.622, 10.97], [2.571, 5.163, 8.275], [4.986, 8.916, 6.046], [0.444, 8.304, 12.699], [1.598, 0.133, 9.427], [9.443, 10.228, 13.054], [0.806, 8.001, 5.554], [0.138, 6.085, 7.219], [6.625, 2.439, 6.424], [4.029, 8.584, 14.188], [7.47, 1.102, 11.026], [6.914, 4.921, 14.614], [7.395, 5.621, 12.166], [8.973, 5.872, 10.017], [1.567, 8.376, 11.534], [2.778, 10.134, 8.44], [9.383, 8.62, 12.855], [1.266, 2.675, 8.33], [3.678, 4.028, 8.641], [6.469, 0.862, 6.944], [3.141, 0.759, 18.015], [5.309, 8.18, 10.634], [7.284, 3.025, 12.819], [7.447, 4.266, 8.204], [7.717, 10.283, 6.888], [4.834, 8.659, 7.653], [3.55, 8.438, 5.36], [6.832, 0.195, 9.849], [1.484, 5.181, 7.05], [7.299, 7.582, 7.638], [0.015, 4.831, 11.721], [7.965, 9.631, 9.353], [9.65, 2.096, 12.476], [5.354, 0.035, 6.019], [2.562, 4.5, 12.235], [2.321, 7.546, 5.982], [5.352, 2.524, 18.93], [10.301, 4.474, 20.826], [3.591, 4.345, 24.589], [6.036, 7.839, 24.637], [7.8, 0.844, 20.999], [6.356, 6.087, 22.825], [7.473, 0.839, 23.104], [10.468, 5.954, 18.74], [3.635, 6.084, 22.628], [10.256, 7.769, 20.549], [2.487, 6.102, 19.085], [8.89, 9.587, 22.628], [7.473, 4.338, 23.111], [8.844, 7.839, 24.585], [3.59, 0.84, 24.58], [2.224, 7.836, 23.106], [6.031, 0.834, 24.63], [1.208, 4.308, 19.309], [4.938, 0.856, 20.794], [7.132, 5.006, 17.016], [9.194, 9.59, 20.558], [5.39, 6.06, 19.09], [8.837, 0.841, 24.581], [5.009, 7.845, 20.775], [1.345, 7.804, 19.264], [10.138, 6.087, 24.214], [7.759, 7.814, 20.945], [2.224, 4.338, 23.111], [4.889, 9.585, 24.208], [6.355, 2.589, 22.822], [1.11, 9.588, 22.826], [6.468, 4.258, 19.209], [10.348, 0.916, 20.955], [6.035, 4.334, 24.64], [7.873, 6.149, 18.878], [8.883, 2.592, 22.628], [4.887, 6.086, 24.216], [2.221, 0.839, 23.109], [3.634, 2.595, 22.63], [9.106, 6.08, 20.527], [7.476, 7.837, 23.11], [3.882, 2.597, 20.402], [1.105, 6.086, 22.819], [0.622, 9.853, 19.544], [4.082, 9.519, 16.69], [6.754, 7.444, 17.246], [9.216, 2.666, 20.461], [8.842, 4.345, 24.586], [3.637, 9.585, 22.624], [1.104, 2.588, 22.819], [2.271, 0.701, 20.795], [2.476, 7.918, 20.966], [7.925, 9.654, 19.059], [0.052, 2.764, 19.006], [6.549, 0.86, 19.436], [0.318, 7.827, 17.296], [10.136, 9.586, 24.215], [3.936, 6.053, 20.508], [0.786, 7.835, 24.636], [0.78, 0.839, 24.638], [4.886, 2.587, 24.215], [2.486, 4.214, 20.912], [0.784, 4.335, 24.636], [5.003, 4.242, 20.707], [3.593, 7.838, 24.579], [3.943, 9.533, 20.522], [10.135, 2.588, 24.213], [6.491, 7.901, 19.293], [8.915, 9.085, 16.308], [5.17, 8.232, 15.708], [6.36, 9.586, 22.817], [8.883, 6.089, 22.628], [9.551, 8.03, 16.77], [6.828, 9.176, 15.116], [9.027, 6.68, 16.82], [3.954, 8.507, 12.86], [0.843, 2.179, 15.515], [0.121, 1.168, 14.943], [0.725, 3.413, 14.947], [7.799, 2.54, 19.017], [1.642, 1.966, 16.62], [4.162, 5.082, 15.834], [2.912, 4.605, 15.617], [7.723, 4.39, 20.858], [2.674, 2.928, 18.617], [6.413, 4.689, 15.844], [5.167, 4.139, 16.036], [2.463, 1.903, 17.682], [8.102, 8.808, 15.177], [3.375, 9.936, 17.719], [2.892, 9.046, 12.169], [4.481, 6.389, 15.879], [5.438, 9.648, 19.04], [2.937, 9.039, 18.705], [8.728, 8.047, 14.223], [3.526, 2.185, 12.111], [0.982, 0.385, 20.377], [10.415, 6.273, 17.342], [1.152, 5.803, 13.906], [7.628, 6.332, 17.417], [4.982, 7.89, 12.197], [2.391, 1.437, 11.868]]}, "structure_after_r2SCAN": {"cell_angstrom": [10.5, 10.5, 30.0], "elements": "Si Si O O Si O O Si O Si Si Si O O O O Si Si O O O O Si O O O O O Si O Si O O O O O Si O Si O Si O O O O O O O O O Si O Si Si Si Si O Si O O O O O Si Si O O O O O O Si O O O O O O Hf O O O O O Hf O O Hf O Hf O O Hf O O O Hf Hf O Hf Hf O O Hf O O O O Hf Hf O Hf Hf Hf O O O O Hf O O O O O O O Hf O Hf Hf O O Hf O O O O Hf Hf Hf O Hf O O B O O B B O O O O B O O O B O B B B O O O O O O B B O B O B", "tags": "100111101110010111010010101001011010100111000111111010001110000100111010112212212112222221111121121222211212222121211112221111112122212121211122111111111111111111111111111111", "positions_angstrom": [[6.538, 4.491, 12.993], [10.06, 7.42, 6.458], [2.42, 7.739, 7.597], [3.846, 7.943, 9.834], [10.281, 1.0, 13.244], [0.368, 3.621, 9.412], [4.108, 4.117, 10.223], [6.4, 3.985, 7.005], [6.429, 7.14, 10.276], [1.053, 4.927, 15.155], [8.117, 2.358, 11.662], [7.18, 6.887, 6.152], [9.618, 8.591, 7.51], [0.217, 5.4, 16.509], [2.889, 2.609, 8.521], [0.925, 9.304, 10.156], [1.162, 5.548, 12.234], [9.679, 4.4, 10.225], [6.654, 5.325, 6.062], [1.511, 6.812, 11.271], [2.307, 5.9, 5.801], [6.117, 7.909, 5.422], [3.746, 3.823, 11.768], [0.992, 3.598, 6.995], [5.623, 9.738, 10.459], [8.722, 7.001, 5.592], [8.52, 7.913, 11.593], [6.251, 1.048, 8.569], [8.091, 9.01, 7.875], [4.962, 4.375, 12.695], [3.432, 8.661, 8.447], [2.114, 1.071, 10.585], [1.346, 1.05, 12.814], [0.709, 1.144, 8.442], [8.488, 3.357, 10.492], [4.889, 4.062, 7.574], [7.807, 6.584, 10.937], [2.571, 5.163, 8.275], [4.986, 8.916, 6.046], [0.352, 8.432, 12.704], [1.573, 0.129, 9.397], [9.255, 10.266, 12.963], [0.806, 8.001, 5.554], [0.138, 6.085, 7.219], [6.625, 2.439, 6.424], [3.792, 8.918, 14.062], [7.384, 1.069, 11.038], [6.763, 4.88, 14.601], [7.329, 5.615, 12.171], [8.906, 5.852, 9.994], [1.39, 8.416, 11.452], [2.778, 10.134, 8.44], [9.268, 8.655, 12.793], [1.266, 2.675, 8.33], [3.678, 4.028, 8.641], [6.469, 0.862, 6.944], [2.859, 0.841, 17.928], [5.243, 8.172, 10.635], [7.138, 3.021, 12.773], [7.447, 4.266, 8.204], [7.717, 10.283, 6.888], [4.834, 8.659, 7.653], [3.55, 8.438, 5.36], [6.793, 0.172, 9.831], [1.484, 5.181, 7.05], [7.299, 7.582, 7.638], [-0.092, 4.748, 11.671], [7.942, 9.616, 9.362], [9.509, 2.15, 12.464], [5.354, 0.035, 6.019], [2.488, 4.67, 12.291], [2.321, 7.546, 5.982], [4.897, 2.661, 18.874], [9.85, 4.566, 20.759], [3.109, 4.456, 24.513], [5.554, 7.95, 24.56], [7.319, 0.952, 20.921], [5.874, 6.198, 22.748], [6.991, 0.95, 23.028], [10.0, 5.993, 18.663], [3.153, 6.195, 22.552], [9.793, 7.868, 20.434], [2.022, 6.202, 19.021], [8.408, 9.698, 22.551], [6.991, 4.45, 23.034], [8.362, 7.951, 24.509], [3.108, 0.951, 24.503], [1.742, 7.948, 23.03], [5.549, 0.946, 24.553], [0.748, 4.379, 19.228], [4.479, 0.982, 20.738], [6.722, 5.107, 16.987], [8.722, 9.686, 20.48], [4.923, 6.18, 19.007], [8.356, 0.952, 24.505], [4.543, 7.956, 20.697], [0.904, 7.916, 19.166], [9.656, 6.198, 24.137], [7.296, 7.93, 20.872], [1.742, 4.45, 23.034], [4.407, 9.696, 24.132], [5.873, 2.7, 22.746], [0.628, 9.699, 22.75], [6.014, 4.38, 19.129], [9.875, 1.011, 20.894], [5.553, 4.445, 24.564], [7.433, 6.279, 18.826], [8.401, 2.704, 22.552], [4.405, 6.197, 24.14], [1.739, 0.95, 23.033], [3.152, 2.706, 22.554], [8.66, 6.177, 20.454], [6.994, 7.948, 23.034], [3.442, 2.726, 20.354], [0.623, 6.198, 22.743], [0.147, 9.955, 19.464], [3.784, 9.519, 16.67], [6.353, 7.551, 17.181], [8.752, 2.767, 20.394], [8.36, 4.456, 24.51], [3.155, 9.696, 22.548], [0.622, 2.699, 22.743], [1.793, 0.786, 20.72], [2.008, 8.037, 20.888], [7.467, 9.764, 18.985], [-0.395, 2.825, 18.965], [6.075, 0.987, 19.359], [-0.041, 7.827, 17.195], [9.655, 9.698, 24.139], [3.475, 6.175, 20.431], [0.304, 7.946, 24.56], [0.298, 0.95, 24.562], [4.404, 2.699, 24.139], [2.023, 4.323, 20.843], [0.303, 4.446, 24.56], [4.552, 4.38, 20.645], [3.112, 7.949, 24.502], [3.475, 9.654, 20.451], [9.653, 2.699, 24.137], [6.034, 8.014, 19.212], [8.609, 9.156, 16.235], [4.879, 8.359, 15.529], [5.878, 9.697, 22.74], [8.402, 6.2, 22.552], [9.197, 8.072, 16.678], [6.582, 9.21, 14.958], [8.62, 6.748, 16.752], [3.796, 8.652, 12.744], [0.564, 2.206, 15.451], [-0.106, 1.174, 14.882], [0.517, 3.431, 14.861], [7.342, 2.666, 18.958], [1.266, 2.025, 16.624], [3.864, 5.208, 15.664], [2.567, 4.809, 15.691], [7.26, 4.513, 20.788], [2.238, 2.973, 18.609], [6.11, 4.742, 15.756], [4.834, 4.243, 15.892], [2.105, 1.954, 17.653], [7.861, 8.872, 15.054], [3.044, 9.998, 17.644], [2.754, 9.084, 11.98], [4.259, 6.491, 15.515], [4.981, 9.767, 19.003], [2.491, 9.143, 18.621], [8.568, 8.118, 14.162], [3.32, 2.293, 12.169], [0.504, 0.484, 20.297], [9.994, 6.288, 17.261], [0.859, 5.851, 13.855], [7.217, 6.437, 17.358], [4.861, 7.971, 12.215], [2.257, 1.469, 11.862]]}, "run_times": ["melt and quench of 2 cells with the learned potential PET-MAD, 64 runs (174 atoms): 2,327 to 4,877 s each on 4 vCPUs (AMD EPYC, Intel Xeon).", "r²SCAN relaxation, 128 runs (174 atoms): 106 to 581 s each on 16 vCPUs (AMD EPYC, Intel Xeon).", "HSE06 single point, 4 runs (174 atoms): 406 to 969 s each on 16 vCPUs (AMD EPYC, Intel Xeon)."]}